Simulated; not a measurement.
{"formula": "Mg5Pd4Sn", "space_group": "P4/mmm", "property": "Mössbauer parameters", "of": {"nucleus": "119Sn"}, "method": {"name": "r²SCAN", "program": "dft", "known_error": "In our tests its isomer shifts missed 27 measured ones by 0.12 mm/s on average, and its splittings were typically a quarter off, and too large for tin(II)."}, "notes": ["The parameters are for atoms at rest. Velocities are for the γ ray of 23.87 keV. The splitting has the sign of eQVzz, for the excited level's tabulated quadrupole moment Q of −132 mb (Stone, IAEA, INDC(NDS)-0833, 2021).", "The isomer shift is against CaSnO₃ or SnO₂, from the density at the nucleus by a straight line that is fitted to the measured shifts of 27 sites. How well it ranks similar crystals hasn't been tested.", "Spin–orbit coupling is left out, which can move the gradients at and beside Sn. In our tests it moved some heavy elements' by next to nothing, and Bi's in Bi₂Se₃ by over half."], "values": {"sites": {"Sn": {"isomer_shift_mm_per_s": 2.4, "quadrupole_splitting_mm_per_s": 0.55, "Vzz_1e21_V_per_m2": -6.6, "asymmetry": 0, "Vzz_axis": "along c"}}}, "structure": {"cell": {"a": 3.127, "c": 17.622}, "sites": [["Mg", "1a", 0, 0, 0], ["Mg", "2g", 0, 0, 0.1819], ["Mg", "2g", 0, 0, 0.3646], ["Pd", "2h", 0.5, 0.5, 0.0902], ["Pd", "2h", 0.5, 0.5, 0.2739], ["Sn", "1d", 0.5, 0.5, 0.5]], "relaxed_in": "r²SCAN", "starting_structure": "a calculated one from the Alexandria database"}, "ground_state": {"method": "r²SCAN", "program": "dft", "energy_above_hull_meV_per_atom": 23, "magnetic_order": "none"}, "notes_on_the_results": {"notes": ["At Sn, a coarser mesh of k-points changes the quadrupole splitting by 0.11 mm/s.", "By Löwdin's projections, Sn's valence shell holds 1.68 s and 3.26 p electrons, of which the p orbital along the axis of Vzz holds 1.34 electrons, and the two across it 0.96 each on average. These counts move charge from anions to cations, so they compare only between sites with like neighbours, and to about 0.03 electron. In our tests such counts followed large changes of a gradient, but not always those of about 10%. In a few test crystals an s electron was worth about +3.6 mm/s of shift, and a p electron −0.4."]}, "run_times": {"this_property": ["r²SCAN single point with electric field gradients, 2 runs (10 atoms): 8 s (1,200 k-points) and 20 s (2,352 k-points) on 16 vCPUs (AMD EPYC).", "r²SCAN single point (10 atoms, 484 k-points): 19 s on 4 vCPUs (AMD EPYC).", "Together these used 8.7 vCPU-minutes."]}}